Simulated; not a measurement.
{"formula": "Li4GeS4", "space_group": "Pnma", "property": "dielectric response", "method": {"name": "r²SCAN perturbation theory, at 0 K", "program": "dft", "known_error": "In our tests against measurements, in r²SCAN, electronic permittivities of main-group and closed-shell compounds were typically 4% too high (65 crystals), and static ones under 20 were 4% off (85, mostly measured at room temperature)."}, "notes": ["The indices and the reflectance, at normal incidence, hold well below the gap and above the vibrations, and the polarisability is by Clausius and Mossotti's relation. A single permittivity is a mean over directions, and the single index and the reflectance follow from the mean electronic permittivity. The principal indices are listed lowest first, and the birefringence is their spread.", "Tensors have x along a and y in the plane of a and b, and a Born tensor is that of the atom at its site's listed position, with a row for each direction of the field. An element's sites are numbered in the structure's order.", "The listed frequencies are harmonic, at Γ and transverse, with each degenerate set given once. Stability away from Γ wasn't calculated.", "The remaining notes are on the crystal's structure and ground state.", "The gap in r²SCAN is typically 20 to 30% too narrow, by our tests."], "structure": {"cell": {"a": 14.056, "b": 7.744, "c": 6.172}, "sites": [["Li", "4a", 0, 0, 0], ["Li", "4c", 0.0874, 0.25, 0.3724], ["Li", "8d", 0.1778, 0.5012, 0.8135], ["Ge", "4c", 0.4112, 0.25, 0.851], ["S", "4c", 0.0621, 0.25, 0.7684], ["S", "4c", 0.414, 0.25, 0.2091], ["S", "8d", 0.1563, 0.5141, 0.2186]], "relaxed_in": "r²SCAN", "starting_structure": "a measured one from the Crystallography Open Database"}, "values": {"static_permittivity": 11.5, "electronic_permittivity": 4.05, "ionic_permittivity": 7.41, "refractive_index": 2.01, "principal_refractive_indices": [1.953, 2.008, 2.076], "birefringence": 0.123, "reflectance_below_the_gap": 0.113, "electronic_polarisability_Å3_per_formula_unit": 20.2, "static_permittivity_tensor": [[7.17, 0, 0], [0, 12.7, 0], [0, 0, 14.5]], "electronic_permittivity_tensor": [[3.81, 0, 0], [0, 4.03, 0], [0, 0, 4.31]], "born_charges_e": [{"site": "Li1", "mean": 1.14, "tensor": [[0.88, -0.23, 0.12], [-0.2, 1.16, -0.16], [-0.04, 0.1, 1.39]]}, {"site": "Li2", "mean": 0.98, "tensor": [[0.85, 0, -0.11], [0, 1.17, 0], [-0.19, 0, 0.94]]}, {"site": "Li3", "mean": 1.09, "tensor": [[1.3, 0.16, -0.09], [-0.12, 0.92, 0.13], [0.1, -0.12, 1.06]]}, {"site": "Ge", "mean": 2.56, "tensor": [[2.2, 0, 0.06], [0, 2.66, 0], [0, 0, 2.81]]}, {"site": "S1", "mean": -1.74, "tensor": [[-2.12, 0, -0.25], [0, -1.51, 0], [-0.31, 0, -1.6]]}, {"site": "S2", "mean": -1.67, "tensor": [[-1.26, 0, 0.01], [0, -1.41, 0], [-0.04, 0, -2.33]]}, {"site": "S3", "mean": -1.73, "tensor": [[-1.58, 0.26, 0.06], [0.41, -1.95, -0.31], [0.1, -0.25, -1.66]]}], "infrared_active_frequencies_cm-1": [53, 54, 83, 108, 121, 135, 144, 155, 161, 186, 189, 190, 192, 200, 200, 204, 209, 225, 230, 234, 272, 279, 286, 299, 300, 300, 326, 327, 340, 345, 346, 351, 355, 363, 374, 390, 392, 404, 414, 418, 430, 432, 449, 462], "permittivity_that_each_adds": [0.05, 1.89, 1.32, 0.1, 0.69, 0.04, 0.12, 0.01, 0.0, 0.08, 0.2, 0.04, 0.0, 0.03, 0.09, 0.02, 0.0, 0.24, 0.06, 0.11, 0.08, 0.01, 0.24, 0.0, 0.0, 0.13, 0.47, 0.05, 0.03, 0.02, 0.01, 0.38, 0.18, 0.01, 0.3, 0.2, 0.12, 0.0, 0.0, 0.02, 0.02, 0.0, 0.0, 0.04], "other_optical_frequencies_cm-1": [36, 48, 80, 81, 82, 86, 101, 108, 110, 117, 124, 128, 130, 130, 153, 156, 163, 167, 173, 173, 185, 196, 199, 202, 203, 220, 220, 224, 231, 233, 242, 257, 261, 274, 288, 294, 299, 330, 332, 334, 342, 346, 347, 347, 348, 349, 351, 359, 367, 380, 384, 384, 395, 399, 402, 407, 413, 413, 417, 422, 481], "highest_polar_longitudinal_frequency_cm-1": 487}, "ground_state": {"method": "r²SCAN", "program": "dft", "energy_above_hull_meV_per_atom": 0, "magnetic_order": "none"}, "notes_on_the_results": {"notes": ["Of the 7.41 that the ions add to the mean permittivity, 1.89 comes from the vibration at 54 cm⁻¹ (kinetic energy 83% Li and 14% S), 1.32 from that at 83 cm⁻¹ (38% S, 32% Li and 30% Ge) and 0.69 from that at 121 cm⁻¹ (55% Li, 23% S and 22% Ge). The polar vibrations' mean frequency, weighted by what each adds and taken over inverse squares, is 88 cm⁻¹.", "The lowest optical vibration's kinetic energy is 53% S, 31% Ge and 16% Li, and the highest one's 80% Li and 18% S.", "The structure's symmetry forbids piezoelectricity."]}, "run_times": {"this_property": ["r²SCAN DFPT Γ-point phonons, permittivity and Born charges with their ground state (36 atoms, 18 k-points, further k-points of its own for the field's response): 3.5 min on 16 vCPUs (Intel Xeon).", "r²SCAN DFPT Γ-point phonons with their ground state (36 atoms, 60 k-points): 5.3 min on 16 vCPUs (Intel Xeon).", "Together these used 2.3 vCPU-hours."]}}